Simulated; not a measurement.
{"property": "adsorption energy", "adsorbate": "TiF4", "adsorbate_name": "titanium tetrafluoride", "adsorbate_formula": "F4Ti", "surface": "Ru(0001), with a quarter layer of O in hcp hollows (2×2)", "series": ["Adsorption of compounds of Ti on Ru(0001), with a quarter layer of O in hcp hollows (2×2), changing the ligands", "Adsorption of the compounds MF4 on Ru(0001), with a quarter layer of O in hcp hollows (2×2), changing the central atom M", "Adsorption of TiF4 on the metals, nitrides and oxides that meet in selective deposition, changing the surface", "Adsorption of TiF4 on Ru(0001), changing how the surface is ended"], "definition": "The energy of the slab with one adsorbate, less those of the relaxed clean slab and the free adsorbate, so that a negative one means binding. It has no zero-point, thermal or spin–orbit term.", "method": "Plane-wave PAW DFT, with a dipole correction and Gaussian smearing of 0.2 eV, extrapolated to none. r²SCAN+rVV10 relaxed the slabs at a cutoff of 570 eV with a shifted 2×2 mesh, and their energies are single points with a shifted 3×3 mesh. rev-vdW-DF2 and vdW-DF2 each relaxed the lowest structure and its references again, with no search of its own (so a looser form may be lower in it) and with the slab scaled to its own lattice, at 510 eV (570 for vdW-DF2). The free adsorbate is in a box, at Γ with 0.01 eV of smearing. The DFT code's cutoffs are the middle of a smooth edge, and its single points have its search for lower electronic states. The slab's runs have no spin, and that with the adsorbate was tested for a magnetic state.", "slab": "The slab was cut from the bulk crystal, with 4 atomic layers. The lowest 2 are held at the bulk's places. Its cell has 64 Ru and 4 O, and one adsorbate on one side, which is 0.99 per nm².", "search": "The learned potential PET-MAD with D3 and another learned potential proposed poses from 208 starts and 48 further moves. DFT took a few steps in 10 trials, and went on to relax 4. The search was for the whole molecule, and didn't look for its reactions, whose products may lie much lower. Starts were put in contact, so a barrier may lie between the gas and a structure here.", "known_errors": "This sort of face wasn't checked against measurements. On others r²SCAN+rVV10 mostly bound small adsorbates too strongly, with mean errors of 23% for atoms, radicals and CO on bare metals, 31% for other molecules there and 41% on bare conducting compounds. Against the RPA on its own structures, on Cu, Ru, Mo and TiN, r²SCAN+rVV10 bound molecules more strongly by 0.42 eV on average (44%, in 38 cases), and atoms and radicals by 0.45 eV (12%, in 17). rev-vdW-DF2 did so by 21% and 13%. In 70 random cases, two searches that were at least as thorough as this one differed by over 0.05 eV in five (by up to 1.2 eV, or about 50%), and in a sixth only one of them found a minimum with the molecule whole. So a lower structure is missed in a few per cent or more. In 25 cases, 1.3 to 2 times the area moved the energy by 0.02 eV on average (1%), and 0.19 at most. On ten metallic faces two more held layers moved CO's and O's energies by 0.06 eV on average (2%), and by 0.13 at most.", "adsorption_energy_eV": {"r²SCAN+rVV10": -1.17, "rev-vdW-DF2": -0.72, "vdW-DF2": -0.59}, "agreement": "The 3 functionals agree on the sign. They span 0.58 eV, or 50% of r²SCAN+rVV10's value.", "in_r²SCAN+rVV10": {"geometry": {"about": "A bond here is a distance within 0.4 Å of the sum of two covalent radii, or 0.3 Å with H.", "binding": "Its Ti is bonded to 1 O of the surface; 2 of its F are each bonded to 1 Ru of the surface. Within the slab 1 Ru–O bond opened.", "bonds_to_the_surface": {"adsorbate Ti (which had bonds to 4 F) to surface O (which had bonds to 3 Ru)": {"ang": [1.87], "bond_index_ICOBI": [0.85]}, "adsorbate F (which had bonds to 1 Ti) to surface Ru (which had 1 O among its neighbours)": {"ang": [2.09], "bond_index_ICOBI": [0.23]}, "adsorbate F (which had bonds to 1 Ti) to surface Ru": {"ang": [2.16], "bond_index_ICOBI": [0.2]}}, "height_of_its_lowest_F_over_the_outermost_O_ang": 0.79, "its_most_changed_bonds_free_and_adsorbed_ang": {"Ti–F": [[1.748, 1.978], [1.748, 1.938], [1.748, 1.788], [1.748, 1.753]]}, "largest_move_in_the_slab_but_for_H_ang": {"O": 1.22}, "shortest_distance_to_its_periodic_images_ang": 7.4}, "parts_of_the_energy_eV": {"straining_the_slab": 1.27, "straining_the_adsorbate": 2.64, "joining_the_two_in_those_shapes": -5.08}, "rVV10's_term_within_the_whole_eV": -0.43, "bader_charges_e": {"net_on_the_adsorbate's_atoms": -0.27, "at_its_closest_bonds_before_and_after": {"adsorbate Ti (which had bonds to 4 F)": [2.42, 2.38], "surface O (which had bonds to 3 Ru)": [-0.93, -1.05], "surface Ru (which had 1 O among its neighbours)": [0.24, 0.23], "adsorbate F (which had bonds to 1 Ti)": [-0.61, -0.7]}}, "dipole_of_the_free_adsorbate_debye": 0.0, "work_function_clean_and_covered_eV": [5.29, 5.97], "d_band_centre_of_the_clean_site_from_the_fermi_level_eV": {"Ru": -1.81}, "vibrations": {"about": "Harmonic and unscaled. The slab is fixed but for atoms bonded to the adsorbate (unless 6.5 or more times as heavy as their partner), so some modes are partly the slab's. The zero-point change is with all of it fixed. The adsorbed list has only modes with over 12% of their kinetic energy on the adsorbate, so it may lack the Ti–O stretching against the surface, in which mostly the slab's lighter atom moves. Modes against the surface are rough, and those under 100 cm⁻¹ aren't listed.", "free_per_cm": [801, 798, 798, 707, 214, 213, 213, 188, 188], "adsorbed_per_cm": [755, 674, 572, 485, 430, 391, 372, 327, 300, 273, 223, 217, 211, 201, 176, 173, 139, 121, 108], "change_of_zero_point_energy_on_adsorption_eV": 0.02}, "other_relaxed_structures": [{"binding": "Its Ti is bonded to 1 O of the surface; 1 of its F is bonded to 1 Ru of the surface.", "closest_bonds": ["adsorbate Ti (which had bonds to 4 F) to surface O (which had bonds to 3 Ru), 2.06 Å", "adsorbate F (which had bonds to 1 Ti) to surface Ru, 2.16 Å"], "energy_from_the_same_zero_eV": -1.06}], "structure": {"about": "In Å, from the slab's nearest atom, with z along the outward normal.", "cell_ang": [[10.788, 0.0, 0.0], [-5.394, 9.343, 0.0], [0.0, 0.0, 24.0]], "adsorbate": ["Ti -1.50 0.28 1.09", "F -2.13 -1.48 0.46", "F -3.29 0.76 0.54", "F -1.18 2.02 1.37", "F -1.21 -0.37 2.70"], "nearest_atoms_of_the_slab": ["O 0.00 0.00 0.00", "Ru -2.29 -1.52 -1.62", "Ru -3.56 0.85 -1.60", "Ru -0.84 0.88 -1.66", "Ru -2.15 3.16 -1.56", "Ru 0.47 -1.45 -1.57", "Ru -0.90 -3.78 -1.64", "Ru -3.62 -3.74 -1.58", "O -3.59 3.98 -0.46", "Ru -4.89 -1.53 -1.58", "O -6.29 -0.70 -0.43", "Ru 0.38 3.19 -1.58", "Ru -5.03 3.16 -1.55", "Ru -6.29 0.96 -1.54"]}}, "as_the_other_functionals_relaxed_it": {"rev-vdW-DF2": {"lattice_longer_by_percent": 0.5, "bond_from_its_Ti_to_O_ang": 1.89}, "vdW-DF2": {"lattice_longer_by_percent": 3.6, "bond_from_its_Ti_to_O_ang": 1.87}}, "orbital_levels_from_the_vacuum_eV": {"about": "An empty level within 1.2 eV of the vacuum is left out.", "r²SCAN+rVV10": {"free_adsorbate": {"highest_filled": -10.9, "lowest_empty": -3.96}}}, "runs_below": "They are those on the slab with its adsorbate, and any that ran out of memory. The references' had like inputs, and are left out with their warnings. The first steps were stopped after six on purpose, which the DFT code can call a failure.", "run_times": ["relaxations with a learned potential, and not DFT (73 atoms): 25 s on one shared H100.", "search for poses with the learned potential PET-MAD-S 1.6.0 and D3 (73 atoms): 811 s on 16 vCPUs (Intel Xeon).", "r²SCAN+rVV10 first steps from several poses in the DFT code, 3 runs (73 atoms): 281 to 1,338 s each on 8 vCPUs (AMD EPYC, Intel Xeon).", "r²SCAN+rVV10 relaxation, 3 runs (73 atoms): 166 to 270 s each on 8 vCPUs (AMD EPYC, Intel Xeon).", "r²SCAN+rVV10 forces at displaced structures, for vibrations, in the DFT code (73 atoms): 4,497 s on 8 vCPUs (Intel Xeon).", "r²SCAN+rVV10 single point (73 atoms): 1,900 s on 16 vCPUs (Intel Xeon).", "r²SCAN+rVV10 single point (73 atoms): 525 s on 8 vCPUs (AMD EPYC).", "rev-vdW-DF2 relaxation (73 atoms): 119 s on 8 vCPUs (AMD EPYC).", "rev-vdW-DF2 single point (73 atoms): 101 s on 8 vCPUs (AMD EPYC).", "vdW-DF2 relaxation (73 atoms): 238 s on 8 vCPUs (AMD EPYC).", "vdW-DF2 single point (73 atoms): 167 s on 8 vCPUs (AMD EPYC)."]}